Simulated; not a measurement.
{"formula": "YMg2GaGe2", "space_group": "Pmc2_1", "property": "electric field gradients and quadrupole couplings", "method": {"name": "r²SCAN", "program": "dft", "known_error": "In our tests on 74 crystals, 83 quadrupole couplings of various elements lay typically 10% from the measured ones, and within 25% four times in five, though small ones can be far off."}, "notes": ["The gradients are for atoms at rest. Vzz is the tensor's principal value of largest size. A coupling is the size of eQVzz/h, for the isotope's tabulated quadrupole moment Q (Stone, IAEA, INDC(NDS)-0833, 2021). A site's number counts its element's sites in the structure's order."], "caution": "Some of these results are doubtful; see the notes after them.", "structure": {"cell": {"a": 4.109, "b": 8.667, "c": 6.85}, "sites": [["Y", "2a", 0, 0.082, 0], ["Mg", "2a", 0, 0.3168, 0.4119], ["Mg", "2b", 0.5, 0.4296, 0.0896], ["Ga", "2b", 0.5, 0.1887, 0.6894], ["Ge", "2a", 0, 0.3798, 0.799], ["Ge", "2b", 0.5, 0.1285, 0.3052]], "relaxed_in": "r²SCAN", "starting_structure": "a calculated one from the Alexandria database"}, "values": {"sites": {"Y": {"Vzz_1e21_V_per_m2": 2.5, "asymmetry": 0.78}, "Mg1": {"Vzz_1e21_V_per_m2": -0.64, "asymmetry": 0.7, "isotope": "25Mg", "quadrupole_coupling_size_MHz": 3.08, "highest_NQR_line_MHz": 0.855}, "Mg2": {"Vzz_1e21_V_per_m2": 0.29, "asymmetry": 0.99, "isotope": "25Mg", "quadrupole_coupling_size_MHz": 1.39, "highest_NQR_line_MHz": 0.369}, "Ga": {"Vzz_1e21_V_per_m2": 4.08, "asymmetry": 0.22, "Vzz_axis": "along b", "isotope": "69Ga", "quadrupole_coupling_size_MHz": 16.9, "highest_NQR_line_MHz": 8.5}, "Ge1": {"Vzz_1e21_V_per_m2": -10.0, "asymmetry": 0.01, "isotope": "73Ge", "quadrupole_coupling_size_MHz": 47.6, "highest_NQR_line_MHz": 7.94}, "Ge2": {"Vzz_1e21_V_per_m2": -10.6, "asymmetry": 0.94, "isotope": "73Ge", "quadrupole_coupling_size_MHz": 50.1, "highest_NQR_line_MHz": 7.72}}}, "ground_state": {"method": "r²SCAN", "program": "dft", "energy_above_hull_meV_per_atom": 130, "magnetic_order": "none"}, "notes_on_the_results": {"notes": ["By Löwdin's projections, Ga's p orbital along the axis of Vzz holds 0.71 electrons, and the two across it 0.79 each on average. These counts move charge from anions to cations, so they compare only between sites with like neighbours, and to about 0.03 electron. In our tests an imbalance of under 0.2 electron followed the gradient poorly.", "At Y, Mg1, Mg2, Ge1 and Ge2, a coarser mesh of k-points may change the gradient by up to a quarter, or by 0.04 × 10²¹ V/m² where it is small.", "Where the asymmetry is near 1, Vzz's sign and axis say little."]}, "run_times": {"this_property": ["r²SCAN single point with electric field gradients (12 atoms, 770 k-points): 19 s on 16 vCPUs (AMD EPYC).", "r²SCAN single point with electric field gradients (12 atoms, 360 k-points): 44 s on 4 vCPUs (Intel Xeon).", "r²SCAN single point (12 atoms, 360 k-points): 72 s on 4 vCPUs (Intel Xeon).", "Together these used 13 vCPU-minutes."]}}